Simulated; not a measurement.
{"title": "Cl* + H* → HCl(g), at the two atoms of one dimer (Si–Cl and Si–H) on otherwise H-covered Si(001)-2×1, strained by −3.0% in its plane", "sort": "recombinative desorption", "process": "epitaxy on Si from the vapour, or its doping, pretreatment or contamination", "equation": "Cl* + H* → HCl(g)", "surface": "H-covered Si(001)-2×1, strained by −3.0% in its plane: rows of dimers, eight to a cell. Each dangling bond bears H, except at the reacting site. The site is the two atoms of one dimer (Si and Si), of which the first bears Cl and the second H. In the equation, * marks a group on the surface.", "series": [{"series": "recombinative desorption, as the strain changes (reaction: Cl* + H* → HCl(g); crystal: Si; face: (001)-2×1; cover of the other sites: H; at the two atoms of one dimer (Si–Cl and Si–H))", "what_changes": "the strain", "here": "strained by −3.0% in its plane"}, {"series": "recombinative desorption, as the reaction changes (crystal: Si; face: (001)-2×1; cover of the other sites: H; site: the two atoms of one dimer; strain: strained by −3.0% in its plane)", "what_changes": "the reaction", "here": "Cl* + H* → HCl(g), at the two atoms of one dimer (Si–Cl and Si–H)"}, {"series": "recombinative desorption, as the cover of the other sites changes (reaction: Cl* + H* → HCl(g); crystal: Si; face: (001)-2×1; strain: strained by −3.0% in its plane; at the two atoms of one dimer (Si–Cl and Si–H))", "what_changes": "the cover of the other sites", "here": "H"}, {"series": "recombinative desorption, as the crystal changes (reaction: Cl* + H* → HCl(g); face: (001)-2×1; cover of the other sites: H; site: the two atoms of one dimer; strain: strained by −3.0% in its plane)", "what_changes": "the crystal", "here": "Si, at the two atoms of one dimer (Si–Cl and Si–H)"}, {"series": "recombinative desorption, as the site changes (reaction: Cl* + H* → HCl(g); crystal: Si; face: (001)-2×1; cover of the other sites: H; strain: strained by −3.0% in its plane)", "what_changes": "the site", "here": "at the two atoms of one dimer (Si–Cl and Si–H)"}], "method": {"slab": "The slab has 7 atomic layers, and was built, before its strain, at the bulk's r²SCAN+rVV10 lattice constants. Its lowest two layers are held, as is the underside's ending of H. The top's reconstruction and cover were chosen, and weren't tested against others. For this record DFT relaxed all but the 64 held atoms of the slab's 160 (Si₁₁₂H₄₇Cl), in a periodic cell of 14.91 by 14.91 Å at 90° (2.22 nm²) that is 25 Å high.", "dft": "Plane-wave PAW DFT in our DFT code, with a cutoff of 510 eV (around which the plane waves fade out), the single k-point (0.25, 0.25), Gaussian smearing of 0.02 eV and a dipole correction. Each gas is one molecule in a box, at the same cutoff. Structures were converged on r²SCAN+rVV10's own forces, to 0.03 eV/Å unless a doubt says otherwise, by our optimiser, in which a learned potential only chooses the next point. Each energy is then a single point with a search for lower electronic states, magnetic ones included. The values in HSE06-D3(BJ), rev-vdW-DF2, RPBE and ωB97M-V are such single points on r²SCAN+rVV10's structures, and not those methods' own minima or saddles. RPBE has no dispersion term, so can put a state that dispersion binds, as it does a large adsorbed molecule, far too high.", "search": "Paths were searched with the potential PET-MAD (PET-MAD-S 1.6, learned from r²SCAN without spin), with D3(BJ) added. From 3 choices of reacting atoms it relaxed 95 poses with the bonds half made, tried to climb from 3 of them to saddles, and drove the bonds from 10 other starts, and found 11 paths, repeats included. One of the lowest paths was then tried in DFT. Each saddle has a negative curvature in DFT, and was followed down on both sides. A lower path, or another reaction altogether, may exist.", "clusters": "A value “on a cluster” is the slab's in ωB97M-V, plus the named method's less ωB97M-V's on H13ClSi9, which is cut from each structure around the reacting atoms, with H on its 12 cut bonds. A gas is its own cluster. Those runs are our DFT code's, all-electron and scalar-relativistic, with the functionals in x2c-TZVPPall with added diffuse functions, and with no counterpoise correction. CCSD(T) is on restricted Hartree–Fock orbitals, with a frozen core and frozen natural orbitals, in x2c-TZVPPall, and MP2 adds the step to x2c-QZVPPall with diffuse functions, without extrapolating. Whatever the cluster leaves out, such as most of a molecule's binding by dispersion, stays the hybrid's. As a test of the cut, the change from r²SCAN+rVV10 to ωB97M-V in the barrier differs by 0.01 eV between cluster and slab, or 0% of that value.", "zero_point_terms": "They are harmonic, from the vibrations of 8 atoms at and around the reacting bonds, with all the others held. Each is for r²SCAN+rVV10's own states, and needn't suit a method whose value is between others."}, "known_errors": ["This sort of step missed our check against measurements. Against 6 measured barriers to the desorption of H₂ from Si, Ge and diamond, and of HCl and HBr from Ge, with zero-point terms added and the lowest of our mechanisms for each, r²SCAN+rVV10 was off by 0.33 eV on average (15% of their mean size), and too high in 4. On the same structures the error was 0.34 eV (15%) in HSE06-D3(BJ), 0.43 eV (19%) in rev-vdW-DF2, 0.49 eV (21%) in RPBE. Of 8 differences over 0.3 eV between those cases, r²SCAN+rVV10 had the right sign in 8, and was off by 0.63 eV (39%) on average. Most of the references rest on desorption peaks with an assumed prefactor, and are uncertain by about 15%. The largest misses, on diamond, are each for one mechanism. ", "In 94 random steps of this kind, a second search with two to four times the tries found a path more than 0.1 eV lower, or one with no barrier, in 6, where barriers averaged 1.0 eV. Six slower ones hadn't ended, and neither search can find a mechanism that wasn't among its routes.", "On our structures, mostly of non-metals, VASP's single points repeated 133 of r²SCAN+rVV10's barriers to 0.008 eV on average (1% of their mean size), and 159 reaction energies to 0.012 eV (1%). A finer k-mesh moved such values by under 0.01 eV on average (under 1%), and by 0.17 eV at most.", "Energies are electronic ones, extrapolated to no smearing, with no zero-point, thermal or entropy terms and no spin–orbit coupling. They hold for this slab and coverage, and the slab's size wasn't varied for this case."], "doubts": ["Some of these results are doubtful; see the notes after them."], "reacting_bonds": {"site_and_mechanism": "the two groups join and leave", "bonds_to_form": ["Cl160–H159"], "bonds_to_break": ["Si12–H159"], "pairs_that_the_search_drew_together": ["Si12–Cl160"], "bonds_free_to_break_or_stay": ["Si11–Cl160"]}, "outcome": "One saddle was found on the path. The path's largest rise is from the surface before the step to the products apart.", "values": [{"quantity": "barrier", "definition": "The energy of the saddle less that of the surface before the step.", "eV": {"r²SCAN+rVV10": 2.78, "CCSD(T) on a cluster": 2.79, "HSE06-D3(BJ)": 2.7, "rev-vdW-DF2": 2.52, "RPBE": 2.48, "ωB97M-V": 2.8}, "agreement": "The slab's 4 methods with dispersion span 0.28 eV, or 10% of r²SCAN+rVV10's value.", "zero_point_term_to_add_eV": {"r²SCAN+rVV10": -0.05}}, {"quantity": "reverse barrier", "definition": "The energy of the saddle less that of the path's end.", "eV": {"r²SCAN+rVV10": 0.02, "CCSD(T) on a cluster": 0.0, "HSE06-D3(BJ)": 0.02, "rev-vdW-DF2": 0.02, "RPBE": -0.01, "ωB97M-V": 0.01}, "agreement": "The slab's 4 methods with dispersion span 0.01 eV.", "zero_point_term_to_add_eV": {"r²SCAN+rVV10": -0.01}}, {"quantity": "largest rise", "definition": "Each method's own largest rise from one state to a later one, between the reactants and the products, among the states that it calculated. In r²SCAN+rVV10 it's from the surface before the step to the products apart.", "eV": {"r²SCAN+rVV10": 3.05, "CCSD(T) on a cluster": 3.05, "HSE06-D3(BJ)": 3.02, "rev-vdW-DF2": 2.79, "RPBE": 2.49, "ωB97M-V": 3.14}, "agreement": "The slab's 4 methods with dispersion span 0.35 eV, or 11% of r²SCAN+rVV10's value.", "zero_point_term_to_add_eV": {"r²SCAN+rVV10": -0.08}}, {"quantity": "reaction energy", "definition": "The energy of the products apart less that of the surface before the step. It's negative where the step releases energy. The surface after is the lowest of 3 relaxed forms.", "eV": {"r²SCAN+rVV10": 3.05, "CCSD(T) on a cluster": 3.05, "HSE06-D3(BJ)": 3.02, "rev-vdW-DF2": 2.79, "RPBE": 2.44, "ωB97M-V": 3.14}, "agreement": "The slab's 4 methods with dispersion agree on the sign, and span 0.35 eV, or 11% of r²SCAN+rVV10's value. RPBE, without dispersion, has the same sign as r²SCAN+rVV10.", "zero_point_term_to_add_eV": {"r²SCAN+rVV10": -0.08}}, {"quantity": "reaction energy before anything leaves", "definition": "The energy of the path's end less that of the surface before the step.", "eV": {"r²SCAN+rVV10": 2.77, "CCSD(T) on a cluster": 2.79, "HSE06-D3(BJ)": 2.68, "rev-vdW-DF2": 2.5, "RPBE": 2.49, "ωB97M-V": 2.79}, "agreement": "The slab's 4 methods with dispersion agree on the sign, and span 0.29 eV, or 10% of r²SCAN+rVV10's value. RPBE, without dispersion, has the same sign as r²SCAN+rVV10.", "zero_point_term_to_add_eV": {"r²SCAN+rVV10": -0.04}}, {"quantity": "desorption energy of what leaves", "definition": "The energy of the products apart less that of the path's end. It includes the surface's relaxation afterwards, and no barrier to it was searched for.", "eV": {"r²SCAN+rVV10": 0.28, "CCSD(T) on a cluster": 0.27, "HSE06-D3(BJ)": 0.34, "rev-vdW-DF2": 0.29, "RPBE": -0.05, "ωB97M-V": 0.35}, "agreement": "The slab's 4 methods with dispersion agree on the sign, and span 0.07 eV, or 25% of r²SCAN+rVV10's value. RPBE, without dispersion, has the opposite sign to r²SCAN+rVV10.", "zero_point_term_to_add_eV": {"r²SCAN+rVV10": -0.04}}], "rate_constants": {"about": "log₁₀ of rates in s⁻¹ over one saddle at one site, by harmonic transition-state theory. Each takes its method's energies, and r²SCAN+rVV10's quantum vibrations of the atoms that the zero-point terms cover, with those under 50 cm⁻¹ raised to that. The spread is that of the methods with dispersion. It isn't the whole error, since tunnelling, other paths, anharmonic motion and the other atoms' entropy are left out. None is given where a barrier is too low for the theory, or from a molecule that the method binds by under 3kT. They haven't been checked against measurements, and aren't rates of growth or etching.", "tables": [{"of": "From the surface before the step over the saddle. The products lie above this saddle, so the whole step can be far slower.", "rates": [{"celsius": 400, "log10_per_second": {"r²SCAN+rVV10": -6.1, "CCSD(T) on a cluster": -6.2, "HSE06-D3(BJ)": -5.5, "rev-vdW-DF2": -4.2, "RPBE": -3.8, "ωB97M-V": -6.2}, "spread_in_decades": 2.0}, {"celsius": 600, "log10_per_second": {"r²SCAN+rVV10": -1.3, "CCSD(T) on a cluster": -1.4, "HSE06-D3(BJ)": -0.8, "rev-vdW-DF2": 0.2, "RPBE": 0.5, "ωB97M-V": -1.4}, "spread_in_decades": 1.6}, {"celsius": 800, "log10_per_second": {"r²SCAN+rVV10": 1.7, "CCSD(T) on a cluster": 1.7, "HSE06-D3(BJ)": 2.1, "rev-vdW-DF2": 2.9, "RPBE": 3.1, "ωB97M-V": 1.6}, "spread_in_decades": 1.3}, {"celsius": 1000, "log10_per_second": {"r²SCAN+rVV10": 3.8, "CCSD(T) on a cluster": 3.7, "HSE06-D3(BJ)": 4.1, "rev-vdW-DF2": 4.8, "RPBE": 5.0, "ωB97M-V": 3.7}, "spread_in_decades": 1.1}]}]}, "notes": ["HSE06-D3(BJ)'s values are less sure, since the program warned of the saddle, the path's end and the surface after the step (dispersion reference change)."], "states": {"about": "All of these are r²SCAN+rVV10's, unless a key names another method. An atom's number is its place in the cell, and a bonded neighbour is any atom within about 1.3 times the sum of the covalent radii, which at a saddle can be a mere contact. Energies count from the surface before the step, with any arriving gas far away. An imaginary wavenumber is from DFT's curvature along a direction that the optimiser's model gave, so its size is a lower limit. Stiff vibrations are the harmonic ones above 1300 cm⁻¹, of the atoms around the reacting bonds alone. Bader's charges are left out where their basins were doubtful, and on a slab with covalent bonds between like atoms, where their signs can mislead. Löwdin's are on another scale, and are too positive by the electrons that their orbitals miss, as their mean shows. A slab's gap and edges are those of the whole thin slab at its k-points, surface states and underside included, so they aren't the material's own. Those points omit Γ, so they can overstate even the slab's gap, and serve only to compare states. Where a molecule has no bound empty level, its LUMO is a state of its box. The dipole is the whole cell's, and is positive where its positive end is on top.", "in_order": [{"state": "the surface before the step", "is": "a minimum", "energy_eV": 0.0, "lengths_Å": {"Cl160–H159": 3.79, "Si12–H159": 1.49, "Si12–Cl160": 3.73, "Si11–Cl160": 2.08}, "stiff_vibrations_per_cm": [2167], "bonded_neighbours_Å": {"Si11": "Cl160 2.08, Si23 2.32, Si27 2.32, Si12 2.40", "Si12": "H159 1.49, Si28 2.32, Si24 2.32, Si11 2.40", "H159": "Si12 1.49", "Cl160": "Si11 2.08"}, "loewdin_charges_e": {"Si11": 0.37, "Si12": 0.14, "H159": -0.04, "Cl160": -0.24, "mean of all atoms": 0.04}, "gap_eV": {"r²SCAN+rVV10": 1.73, "HSE06-D3(BJ)": 2.21}, "band_edges_from_the_vacuum_eV": {"r²SCAN+rVV10": {"highest_filled": -5.24, "lowest_empty": -3.51}, "HSE06-D3(BJ)": {"highest_filled": -5.51, "lowest_empty": -3.3}}, "dipole_e_Å": 0.13}, {"state": "the path's start", "is": "a minimum", "energy_eV": 0.0, "lengths_Å": {"Cl160–H159": 3.83, "Si12–H159": 1.49, "Si12–Cl160": 3.75, "Si11–Cl160": 2.08}}, {"state": "the saddle", "is": "a saddle", "energy_eV": 2.78, "lengths_Å": {"Cl160–H159": 1.28, "Si12–H159": 3.91, "Si12–Cl160": 4.15, "Si11–Cl160": 2.92}, "angles_deg": {"Si12–H159–Cl160": 92, "Si11–Cl160–H159": 89}, "imaginary_wavenumber_per_cm": 134, "stiff_vibrations_per_cm": [2909], "bonded_neighbours_Å": {"Si11": "Si27 2.31, Si23 2.31, Si12 2.34", "Si12": "Si11 2.34, Si24 2.37, Si28 2.37", "H159": "Cl160 1.28", "Cl160": "H159 1.28"}, "loewdin_charges_e": {"Si11": 0.26, "Si12": -0.18, "H159": 0.29, "Cl160": -0.08, "mean of all atoms": 0.04}, "gap_eV": {"r²SCAN+rVV10": 1.44, "HSE06-D3(BJ)": 1.89}, "dipole_e_Å": 0.37}, {"state": "the path's end", "is": "a minimum", "energy_eV": 2.77, "lengths_Å": {"Cl160–H159": 1.29, "Si12–H159": 4.24, "Si12–Cl160": 4.12, "Si11–Cl160": 2.85}, "stiff_vibrations_per_cm": [2784], "bonded_neighbours_Å": {"Si11": "Si27 2.31, Si23 2.31, Si12 2.34", "Si12": "Si11 2.34, Si24 2.37, Si28 2.37", "H159": "Cl160 1.29", "Cl160": "H159 1.29"}, "loewdin_charges_e": {"Si11": 0.27, "Si12": -0.17, "H159": 0.28, "Cl160": -0.07, "mean of all atoms": 0.04}, "gap_eV": {"r²SCAN+rVV10": 1.47, "HSE06-D3(BJ)": 1.92}, "dipole_e_Å": 0.3}, {"state": "the surface after the step", "is": "a minimum", "bonded_neighbours_Å": {"Si11": "Si23 2.30, Si27 2.30, Si12 2.31", "Si12": "Si11 2.31, Si24 2.37, Si28 2.37"}, "loewdin_charges_e": {"Si11": 0.26, "Si12": -0.14, "mean of all atoms": 0.04}, "gap_eV": {"r²SCAN+rVV10": 1.23, "HSE06-D3(BJ)": 1.69}, "band_edges_from_the_vacuum_eV": {"r²SCAN+rVV10": {"highest_filled": -5.16, "lowest_empty": -3.93}, "HSE06-D3(BJ)": {"highest_filled": -5.4, "lowest_empty": -3.72}}, "dipole_e_Å": 0.19}, {"state": "the leaving gas", "is": "a molecule of HCl", "lengths_Å": {"Cl160–H159": 1.28}, "stiff_vibrations_per_cm": [2973], "bonded_neighbours_Å": {"H159": "Cl160 1.28", "Cl160": "H159 1.28"}, "loewdin_charges_e": {"H159": 0.28, "Cl160": -0.19, "mean of all atoms": 0.05}, "homo_lumo_gap_eV": {"r²SCAN+rVV10": 7.77, "HSE06-D3(BJ)": 8.29}}]}, "structures": {"about": "Positions in Å of the reacting groups and the atoms that hold them, with the vacuum along +z. The slab is periodic in its plane, so two bonded atoms may be printed a cell apart. The minima and saddles are r²SCAN+rVV10's.", "the path's start": "Si11 8.13 7.46 15.16; Si12 10.52 7.46 15.20; Si23 7.54 5.58 13.92; Si24 11.10 5.59 13.94; Si27 7.54 9.33 13.92; Si28 11.10 9.32 13.94; H159 11.07 7.46 16.59; Cl160 7.27 7.46 17.06", "the saddle": "Si11 8.51 7.46 14.81; Si12 10.74 7.45 15.51; Si23 7.56 5.56 13.90; Si24 11.08 5.67 13.98; Si27 7.55 9.36 13.92; Si28 11.08 9.24 13.99; H159 7.68 6.25 17.62; Cl160 7.00 7.30 17.30", "the path's end": "Si11 8.51 7.45 14.83; Si12 10.75 7.45 15.51; Si23 7.57 5.57 13.87; Si24 11.09 5.68 13.98; Si27 7.55 9.35 13.94; Si28 11.08 9.24 13.99; H159 7.16 5.82 17.08; Cl160 7.02 7.09 17.23"}, "notes_on_the_results": {"doubts": ["At the saddle none of the step's own bonds is clearly forming or breaking: each is either well beyond a bond's length or little changed by the unstable mode, in which H159 moves most. So it's either a very loose saddle or that of another motion on the way, such as a group's turning. Values that rest on it are this path's, and a better path may lie lower."]}, "run_times": ["relaxations with the learned potential PET-MAD and D3(BJ) (160 atoms): 26 s on 8 vCPUs (AMD EPYC).", "search for the step's paths with the learned potential PET-MAD and D3(BJ) (160 atoms): 2,477 s on 16 vCPUs (AMD EPYC).", "r²SCAN+rVV10 relaxation in our DFT code, with the learned potential PET-MAD choosing the steps, 4 runs (158 to 160 atoms): 55 to 109 s each on 16 vCPUs (AMD EPYC, Intel Xeon).", "r²SCAN+rVV10 single point in our DFT code, with a search for lower electronic states, 8 runs (158 to 160 atoms): 163 to 318 s each on 16 vCPUs (AMD EPYC, Intel Xeon).", "r²SCAN+rVV10 search for saddles and their ends in our DFT code, with the learned potential PET-MAD choosing the steps (160 atoms): 2,475 s on 16 vCPUs (Intel Xeon).", "r²SCAN+rVV10 relaxation of a molecule in our DFT code, with the learned potential PET-MAD choosing the steps (2 atoms): 40 s on 8 vCPUs (Intel Xeon).", "r²SCAN+rVV10 single point of a molecule in our DFT code, with a search for lower electronic states (2 atoms): 45 s on 8 vCPUs (Intel Xeon).", "rev-vdW-DF2 single point of a molecule in our DFT code, with a search for lower electronic states (2 atoms): 25 s on 8 vCPUs (Intel Xeon).", "RPBE single point of a molecule in our DFT code, with a search for lower electronic states (2 atoms): 7 s on 8 vCPUs (AMD EPYC).", "HSE06-D3(BJ) single point of a molecule in our DFT code, with a search for lower electronic states (2 atoms): 27 s on 8 vCPUs (Intel Xeon).", "ωB97M-V single point of a molecule in our DFT code, with a search for lower electronic states (2 atoms): 69 s on 8 vCPUs (Intel Xeon).", "rev-vdW-DF2 single point in our DFT code, with a search for lower electronic states (160 atoms): 79 s on 16 vCPUs (AMD EPYC).", "RPBE single point in our DFT code, with a search for lower electronic states (160 atoms): 48 s on 16 vCPUs (AMD EPYC).", "HSE06-D3(BJ) single point in our DFT code, with a search for lower electronic states (160 atoms): 28 s on one H200.", "ωB97M-V single point in our DFT code, with a search for lower electronic states (160 atoms): 61 s on one H200.", "rev-vdW-DF2 single points on 3 structures in our DFT code, with a search for lower electronic states (160 atoms): 214 s on 16 vCPUs (AMD EPYC).", "RPBE single points on 3 structures in our DFT code, with a search for lower electronic states (160 atoms): 147 s on 16 vCPUs (AMD EPYC).", "HSE06-D3(BJ) single points on 3 structures in our DFT code, with a search for lower electronic states (160 atoms): 75 s on one H200.", "ωB97M-V single points on 3 structures in our DFT code, with a search for lower electronic states (160 atoms): 169 s on one H200.", "r²SCAN+rVV10 force constants by finite differences in our DFT code, 4 runs (158 to 160 atoms): 616 to 1,636 s each on 16 vCPUs (AMD EPYC, Intel Xeon).", "r²SCAN+rVV10 force constants by finite differences in our DFT code (2 atoms): 24 s on 8 vCPUs (AMD EPYC).", "single points of a molecule or a capped cluster in HSE06-D3(BJ), ωB97M-V, r²SCAN+rVV10, in a triple-zeta basis, in our DFT code, 5 runs (2 to 23 atoms): 8 to 54 s each on 8 vCPUs (AMD EPYC, Intel Xeon).", "CCSD(T) of a molecule or a capped cluster in a triple-zeta basis, with MP2 in a quadruple-zeta one, in our DFT code, 4 runs (21 to 23 atoms): 84 to 133 s each on 32 vCPUs (AMD EPYC).", "CCSD(T) of a molecule or a capped cluster in a triple-zeta basis, with MP2 in a quadruple-zeta one, in our DFT code (2 atoms): 7 s on 8 vCPUs (Intel Xeon)."]}